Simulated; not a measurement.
{"material": "Au2InGa2", "space_group": "P6_3/mmc (194)", "method": "Plane-wave PAW DFT in our DFT code, on a perfect, fully ordered crystal, which may really be disordered, or stable only at another pressure or temperature. The main method, r²SCAN, relaxed it at 0 K within its space group, and searched its primitive cell for a lower electronic or magnetic state. Its Fermi surface is in r²SCAN, PBEsol, LAK (the meta-GGA of Lebeda, Aschebrock and Kümmel), HSE06 and r²SCAN with spin–orbit coupling, all from that structure and any moments, with no further search. Spin–orbit coupling is left out unless it's named. The interpolated bands were cut into sheets at a row of energies, for a thermal mean at 295 K, and Chambers's formula was summed over the electrons' semiclassical orbits on them, without magnetic breakdown. Except in any section on phonons, the scattering isn't calculated. Every state is assumed to have either the same mean free path λ or the same relaxation time, whose size then cancels from the weak-field Hall coefficient. In r²SCAN with spin–orbit coupling the sheets are the program's coarser ones, since the run with the usual ones failed. The Hall tensors for assumed scattering in r²SCAN with spin–orbit coupling, at 295 K, and any bands' parts of them, come instead from further runs, in which our own code summed the weak-field limit of Chambers's formula over the sheets' triangles, with no orbits. Those sheets were cut at the usual accuracy, though in r²SCAN with spin–orbit coupling without the program's optional refinement.", "definitions": "The Hall tensor R is that of E = (R B) × J, and is negative for electrons. Its mean is a third of its trace. The Hall density is 1/|eR|, from that mean, and counts the carriers only for a single round pocket. ρλ is the resistivity times an equal path, and its mean is that of the mean conductivity. The Hall mobility is the size of the mean R over the mean resistivity, so in an anisotropic metal it mixes directions. It's left out where the anisotropy is extreme, or puts it above the mobility for every choice of axes. The ballistic conductance is per area of the named plane. x lies along a, y in the plane of a and b, and z at right angles to both.", "tests": "Our tests, as shares of a Hall tensor's largest component (or of 0.5e-10 m³/C, if that is more), for assumed scattering: in the main method, finer meshes and sheets moved about 4,000 metals' tensors at 0 K by a median 0.3%, about one in 100 by over 10%, and the worst by 56%. Our own sum over the triangles stands in for the orbits where the usual sheets failed, where ρλ differs over tenfold between directions, or where the tensors at 0 and 295 K lie very far apart. In PBEsol, VASP with BoltzTraP2 repeated 131 cells of up to 8 atoms within a median 2.5% for equal paths and 5% for equal times, though a tenth were over about 20% off, and the worst 73%. The finer settings moved the mean transverse magnetoresistance at 100 T nm by a median 0.3% of itself and up to 20%, where it's over 0.001%. HSE06's k-mesh is twice as coarse as the others', and neither it nor the phonons' meshes were tested.", "lab_check": "Our Hall coefficients missed their lab check, which was fixed beforehand for equal paths. In 15 nonmagnetic compounds at room temperature, two of them silicides and none an aluminide, the main method's differed from the measured ones by a median 59%, with one sign wrong, and 5 of 14 elements' signs were wrong too. For equal times the compounds' differed by 57%, with no sign wrong. With the phonons' own scattering they differed by 39%, with no sign wrong, in the 14 that gave a value. Most of the measurements are of films or were read off figures, and three doubtful ones were left out. Other studies of three of our worst misses, which we looked for only afterwards, differ from those used by up to tenfold and lie nearer to ours, so these figures may overstate our errors up to twofold.", "doubts": ["Some of these results are doubtful; see the notes after them."], "with_the_phonons'_scattering": "Its phonons weren't calculated, so its stability is unchecked too.", "Hall_coefficient_at_295_K_for_assumed_scattering_1e-10_m3_C": {"r²SCAN": {"equal_mean_free_paths": {"field along a": 0.549, "field along c": 0.526, "mean": 0.541}, "equal_relaxation_times": {"field along a": 0.158, "field along c": 1.75, "mean": 0.69}}, "PBEsol": {"equal_mean_free_paths": {"field along a": 0.295, "field along c": 0.508, "mean": 0.366}, "equal_relaxation_times": {"field along a": 0.005, "field along c": 1.7, "mean": 0.569}}, "LAK": {"equal_mean_free_paths": {"field along a": 0.599, "field along c": 0.519, "mean": 0.572}, "equal_relaxation_times": {"field along a": 0.404, "field along c": 1.85, "mean": 0.886}}, "HSE06": {"equal_mean_free_paths": {"field along a": 0.477, "field along c": 0.479, "mean": 0.478}, "equal_relaxation_times": {"field along a": 0.058, "field along c": 1.58, "mean": 0.566}}, "r²SCAN with spin–orbit coupling": {"equal_mean_free_paths": {"field along a": 0.413, "field along c": 0.444, "mean": 0.423}, "equal_relaxation_times": {"field along a": -0.089, "field along c": 1.94, "mean": 0.586}}}, "its_mean_for_equal_paths": {"sign": "All 5 methods with a value have it positive, though they share that assumption.", "range_across_methods_1e-10_m3_C": 0.206, "as_percent_of_their_mean_size": 43.0}, "from_that_mean": {"r²SCAN": {"sign": "as of holes", "Hall_density_1e22_per_cm3": 11.5, "Hall_density_per_atom": 2.32, "Hall_mobility_for_each_nm_of_path_cm2_V_s": 0.442}, "PBEsol": {"sign": "as of holes", "Hall_density_1e22_per_cm3": 17.0, "Hall_density_per_atom": 3.44, "Hall_mobility_for_each_nm_of_path_cm2_V_s": 0.303}, "LAK": {"sign": "as of holes", "Hall_density_1e22_per_cm3": 10.9, "Hall_density_per_atom": 2.2, "Hall_mobility_for_each_nm_of_path_cm2_V_s": 0.457}, "HSE06": {"sign": "as of holes", "Hall_density_1e22_per_cm3": 13.1, "Hall_density_per_atom": 2.63, "Hall_mobility_for_each_nm_of_path_cm2_V_s": 0.393}, "r²SCAN with spin–orbit coupling": {"sign": "as of holes", "Hall_density_1e22_per_cm3": 14.7, "Hall_density_per_atom": 2.97, "Hall_mobility_for_each_nm_of_path_cm2_V_s": 0.33}}, "by_band_in_r²SCAN_for_equal_paths": {"about": "The bands near the Fermi level, upwards in energy, but for those with next to no part. Two that a screw axis sticks together on a face of the zone count as one.", "bands": [{"percent_of_the_conductivity": 11.4, "part_of_the_mean_Hall_coefficient_1e-10_m3_C": 0.345}, {"percent_of_the_conductivity": 21.2, "part_of_the_mean_Hall_coefficient_1e-10_m3_C": 0.537}, {"percent_of_the_conductivity": 36.6, "part_of_the_mean_Hall_coefficient_1e-10_m3_C": 0.776}, {"percent_of_the_conductivity": 30.8, "part_of_the_mean_Hall_coefficient_1e-10_m3_C": -1.12}]}, "magnetoresistance": {"about": "The rise of the resistivity in a field, in % and to no finer than 0.001, for equal paths. It depends only on the field times the path. A mean is over fields and currents along x, y and z. These values have no lab check.", "transverse_mean": {"r²SCAN": {"100 T nm": 1.9, "1000 T nm": 42.0}, "PBEsol": {"100 T nm": 2.0, "1000 T nm": 44.0}, "LAK": {"100 T nm": 1.7, "1000 T nm": 39.0}, "HSE06": {"100 T nm": 1.8, "1000 T nm": 42.0}, "r²SCAN with spin–orbit coupling": {"100 T nm": 2.4, "1000 T nm": 64.0}}, "longitudinal_mean": {"r²SCAN": {"100 T nm": 0.65, "1000 T nm": 11.0}, "PBEsol": {"100 T nm": 0.71, "1000 T nm": 12.0}, "LAK": {"100 T nm": 0.54, "1000 T nm": 9.9}, "HSE06": {"100 T nm": 0.63, "1000 T nm": 11.0}, "r²SCAN with spin–orbit coupling": {"100 T nm": 0.49, "1000 T nm": 9.8}}, "in_r²SCAN_at_100_T_nm": {"field along x": {"current along x": 0.43, "current along y": 0.61, "current along z": 4.2}, "field along y": {"current along x": 0.61, "current along y": 0.42, "current along z": 4.3}, "field along z": {"current along x": 0.8, "current along y": 0.8, "current along z": 1.1}}}, "Fermi_surface": {"r²SCAN": {"rho_lambda_1e-16_ohm_m2": {"along a": 10.3, "along c": 19.5, "mean": 12.3}, "mean_speed_1e5_m_s": 10.9, "ballistic_conductance_1e15_S_m2": {"(0001)": 0.481, "(10-10)": 0.678, "(11-20)": 0.69, "(10-11)": 0.667}}, "PBEsol": {"rho_lambda_1e-16_ohm_m2": {"along a": 10.3, "along c": 18.6, "mean": 12.1}, "mean_speed_1e5_m_s": 10.3, "ballistic_conductance_1e15_S_m2": {"(0001)": 0.491, "(10-10)": 0.682, "(11-20)": 0.694, "(10-11)": 0.672}}, "LAK": {"rho_lambda_1e-16_ohm_m2": {"along a": 10.5, "along c": 20.4, "mean": 12.5}, "mean_speed_1e5_m_s": 11.1, "ballistic_conductance_1e15_S_m2": {"(0001)": 0.471, "(10-10)": 0.668, "(11-20)": 0.679, "(10-11)": 0.656}}, "HSE06": {"rho_lambda_1e-16_ohm_m2": {"along a": 10.2, "along c": 19.9, "mean": 12.2}, "mean_speed_1e5_m_s": 12.2, "ballistic_conductance_1e15_S_m2": {"(0001)": 0.481, "(10-10)": 0.687, "(11-20)": 0.697, "(10-11)": 0.674}}, "r²SCAN with spin–orbit coupling": {"rho_lambda_1e-16_ohm_m2": {"along a": 10.5, "along c": 22.8, "mean": 12.8}, "mean_speed_1e5_m_s": 10.3, "ballistic_conductance_1e15_S_m2": {"(0001)": 0.427, "(10-10)": 0.658, "(11-20)": 0.671, "(10-11)": 0.645}}}, "at_0_K": {"Hall_coefficient_1e-10_m3_C": {"r²SCAN": {"equal_mean_free_paths": {"field along a": 0.431, "field along c": 0.542, "mean": 0.468}, "equal_relaxation_times": {"field along a": 0.155, "field along c": 1.73, "mean": 0.682}}}, "largest_change_of_a_component_with_finer_meshes_and_sheets_in_r²SCAN": {"equal_mean_free_paths": {"1e-10_m3_C": 0.001, "percent_of_the_largest_component": 0.3}, "equal_relaxation_times": {"1e-10_m3_C": 0.002, "percent_of_the_largest_component": 0.1}}}, "copper_calculated_likewise": {"Hall_coefficient_at_295_K_1e-10_m3_C": {"with_the_phonons'_scattering": {"r²SCAN": -0.399, "PBEsol": -0.389, "RPBE": -0.477}, "equal_mean_free_paths": {"r²SCAN": -0.357, "PBEsol": -0.358, "LAK": -0.35, "HSE06": -0.375}, "equal_relaxation_times": {"r²SCAN": -0.452, "PBEsol": -0.453, "LAK": -0.444, "HSE06": -0.472}}, "transverse_magnetoresistance_at_100_T_nm_percent": {"r²SCAN": 0.027, "PBEsol": 0.027, "LAK": 0.027, "HSE06": 0.028}}, "structure_in_r²SCAN": {"conventional_cell": {"lengths_A": [4.2217, 4.2217, 13.0581], "angles_deg": [90.0, 90.0, 120.0]}, "primitive_vectors_A": [[4.2217, 0.0, 0.0], [-2.1109, 3.6561, 0.0], [0.0, 0.0, 13.0581]], "fractional_sites": [["Au", 0.3333, 0.6667, 0.1378], ["Au", 0.6667, 0.3333, 0.6378], ["Au", 0.6667, 0.3333, 0.8622], ["Au", 0.3333, 0.6667, 0.3622], ["In", 0.0, 0.0, 0.25], ["In", 0.0, 0.0, 0.75], ["Ga", 0.3333, 0.6667, 0.5627], ["Ga", 0.6667, 0.3333, 0.0627], ["Ga", 0.6667, 0.3333, 0.4373], ["Ga", 0.3333, 0.6667, 0.9373]]}, "notes_on_the_results": {"doubts": ["In HSE06 the program warned of a possible lower state, with a gap or unpaired spins, though true metals can get that warning too. None was searched for.", "In r²SCAN its bands' parts of the mean Hall coefficient for equal paths nearly cancel, so unequal scattering could change even its sign."]}, "run_times": ["r²SCAN relaxation of the crystal, with a search for lower electronic states, in our DFT code (10 atoms): 94 s on 32 vCPUs (AMD EPYC).", "r²SCAN Fermi sheets at 295 K, with their orbits in a magnetic field, in our DFT code (10 atoms): 343 s on 16 vCPUs (Intel Xeon).", "r²SCAN Fermi sheets at 0 K, with their orbits in a magnetic field, in our DFT code, 2 runs (10 atoms): 31 to 87 s each on 16 vCPUs (Intel Xeon).", "PBEsol Fermi sheets at 295 K, with their orbits in a magnetic field, in our DFT code (10 atoms): 130 s on 16 vCPUs (AMD EPYC 9R45).", "LAK Fermi sheets at 295 K, with their orbits in a magnetic field, in our DFT code (10 atoms): 457 s on 16 vCPUs (Intel Xeon).", "HSE06 Fermi sheets at 295 K, with their orbits in a magnetic field, in our DFT code (10 atoms): 692 s on 16 vCPUs (Intel Xeon).", "r²SCAN with spin–orbit coupling Fermi sheets at 295 K, with their orbits in a magnetic field, in our DFT code, in which at least one calculation stopped for want of memory: 71 s on 16 vCPUs (AMD EPYC).", "r²SCAN with spin–orbit coupling Fermi sheets at 295 K, with their orbits in a magnetic field, in our DFT code (10 atoms): 131 s on 16 vCPUs (Intel Xeon).", "r²SCAN with spin–orbit coupling Fermi sheets at 295 K, for the sum over their triangles, in our DFT code (10 atoms): 74 s on 16 vCPUs (AMD EPYC)."]}